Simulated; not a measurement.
{"formula": "SrLaOsO6", "space_group": "P-31c", "property": "relaxed structure and formation energy", "method": {"name": "r²SCAN", "program": "dft", "known_error": "On oxides and halides in our tests, it missed measured formation enthalpies by 0.07 eV per atom and volumes by 1% on average. Its competing phases and elements may have used any of our builds. Put on one zero, their energies agreed within 0.13 meV per atom in nine of ten, but about one magnetic run in fifty ended in another state."}, "notes": ["A learned potential took the relaxation's first steps, and DFT finished it. No distortion of lower symmetry was looked for, except any that an order of spins or orbitals brings, so the crystal may be unstable against one.", "The values with spin–orbit coupling rest on a further run, with no atom moved and the spins started along c. All the others leave it out.", "The hull is built from a list of measured and predicted phases of these elements, in the same method. Most of those were relaxed by a learned potential and then loosely by DFT, which in a few left the potential's cell as it was.", "In our tests the cohesive energies of 22 transition metals missed by 0.4 eV per atom on average, and a compound carries its elements' errors in proportion.", "The states at the Fermi level are averaged over about 0.1 eV.", "Our list of phases has no other structure of this formula, so none was compared.", "Without a U, r²SCAN can turn an insulating oxide or halide with moments into a metal.", "The magnetic orders were compared without spin–orbit coupling, which is strong on Os, and can change which is lowest.", "r²SCAN can give a metal moments that are too large, or that the real one lacks, and can choose the wrong order."], "caution": "Some of these results are doubtful; see the notes after them.", "values": {"formation_energy_eV_per_atom": -2.283, "energy_above_hull_meV_per_atom": 95, "cohesive_energy_eV_per_atom": 5.72, "band_gap_eV": 0.0, "states_at_fermi_level_per_eV_per_atom": 0.49, "unenhanced_sommerfeld_coefficient_mJ_per_K2_per_mol_of_atoms": 1.15, "density_g_per_cm3": 6.08, "volume_Å3_per_atom": 15.57, "magnetic_order": "ferromagnetic", "kind_of_order_is_decided_in_this_method": true, "net_moment_μB_per_formula_unit": 1.0, "formation_energy_with_spin_orbit_eV_per_atom": -2.289, "band_gap_with_spin_orbit_eV": 0.0, "states_at_fermi_level_with_spin_orbit_per_eV_per_atom": 0.49, "dimensions_of_bonding": 3, "is_polar": false, "nearest_neighbours_Å": {"Os–O": 1.89, "La–O": 2.39, "Sr–O": 2.53}, "neighbours": {"Sr": "6 O at 2.53 Å [SrO₆ octahedron, angles 86 to 94°]", "La": "6 O at 2.39 Å", "Os": "6 O at 1.89 Å [OsO₆ octahedron]", "O": "1 Os at 1.89 Å, 1 La at 2.39 Å and 1 Sr at 2.53 Å"}, "shortest_distances_of_other_pairs_Å": {"La–Os": 3.35}, "lowest_mixture_of_other_formulas": [{"formula": "Sr2OsO6", "space_group": "P-3", "share_of_atoms": 0.5, "formation_energy_eV_per_atom": -2.091, "structure_is_by_analogy": true}, {"formula": "La3Os2O10", "space_group": "C2/m", "share_of_atoms": 0.278, "formation_energy_eV_per_atom": -2.541, "structure_is_from": "the Materials Project"}, {"formula": "La3OsO8", "space_group": "P-1", "share_of_atoms": 0.222, "formation_energy_eV_per_atom": -2.82, "structure_is_by_analogy": true}], "energy_above_that_mixture_meV_per_atom": 95}, "structure": {"cell": {"a": 5.795, "c": 9.637}, "sites": [["Sr", "2b", 0, 0, 0], ["La", "2c", "1/3", "2/3", 0.25], ["Os", "2d", "2/3", "1/3", 0.25], ["O", "12i", 0.0645, 0.3974, 0.64]], "relaxed_in": "r²SCAN", "before_relaxation": {"source": "a calculated one from the Alexandria database", "space_group": "P-31c", "cell": {"a": 5.811, "c": 9.934}, "sites": [["Sr", "2b", 0, 0, 0], ["La", "2c", "1/3", "2/3", 0.25], ["Os", "2d", "2/3", "1/3", 0.25], ["O", "12i", 0.0608, 0.3947, 0.6419]]}}, "notes_on_the_results": {"notes": ["Through its 6 O, Sr shares corners with 6 La and 6 Os. Through its 6 O, La shares edges with 3 Os, and corners with 6 Sr. Through its 6 O, Os shares edges with 3 La, and corners with 6 Sr.", "The formation energy is relative to fcc Sr (ferromagnetic in r²SCAN, unlike the real metal; the moments lower that metal by about 8 meV per Sr atom), double hcp La, hcp Os and O₂ molecules.", "A distortion to a lower symmetry strains the crystal by up to 0.2% and shifts atoms by up to 0.02 Å, which is averaged out in the structure that is given."]}, "run_times": {"relaxation_and_ground_state": ["The learned potential PET-MAD, first guess at the structure, which DFT may not use (18 atoms): 9 s on 4 vCPUs (Intel Xeon).", "r²SCAN single point, 3 runs (18 atoms): from 14 s (144 k-points, light settings) to 15 s (48 k-points, spin-polarised) on 4 vCPUs (Intel Xeon), summing to 43 s.", "r²SCAN single point, 19 runs (spin-polarised): from 9 s to 71 s (both of those: 36 atoms, 72 k-points, light settings) on 16 vCPUs, summing to 8.5 min.", "r²SCAN relaxation, 4 runs (spin-polarised): from 12 s (18 atoms, 196 k-points, 7 steps) to 88 s (36 atoms, 72 k-points, 7 steps) on 16 vCPUs, summing to 3.5 min.", "r²SCAN single point with band energies, 2 runs (18 atoms, 336 k-points, spin-polarised): 17 s (bands at 5 k-points) and 31 s (bands at 222 k-points) on 16 vCPUs (AMD EPYC).", "r²SCAN single point with density of states (18 atoms, 75 k-points, 600-point k-mesh for the density of states, spin-polarised): 16 s on 16 vCPUs (AMD EPYC).", "r²SCAN+SOC single point with density of states (18 atoms, 75 k-points, 600-point k-mesh for the density of states): 2.7 min on 16 vCPUs (Intel Xeon).", "Together these used 4.3 vCPU-hours."]}}